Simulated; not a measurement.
{"formula": "Cs2RbPb2Cl7", "space_group": "I4/mmm", "property": "orbital make-up of the electronic states", "method": {"name": "r²SCAN+rVV10, with Löwdin's projections of the states", "program": "our DFT code", "known_error": "In our tests on 61 crystals, our DFT code and VASP agreed within 0.05 eV on a centre and 1 point on a share nine times in ten, but another choice of orbitals often changes a share by 10 to 60% of itself, and typically moves a centre by 0.1 eV, or by 0.3 for an early metal's d and 0.7 for a metal's p."}, "notes": ["Our DFT code projects the states on free atoms' orbitals, made orthogonal by Löwdin's method, and our own script averages over energy, so counts and shares are approximate.", "A shell's centre is the mean energy of the middle 80% of its filled states, over all its element's atoms, and its marks are the means around their 10% and 90% points. Its count includes its share of the bonds, so a formally empty shell has one too.", "Energies are from the valence-band top, and states are counted down to −17 eV. A shell may have gaps between its marks, so its centre is a mean and needn't be a level. Weight in a distant band can pull a mark far out, and the centre too.", "The shares of the highest filled and the lowest empty state are means over any states that are degenerate with them. Those within 0.3 eV can differ, since a flatter band nearby can outweigh that state.", "The rest of the states lies in shells that aren't named, such as most elements' outer s, or in no orbital, as between the atoms. Most metals' empty p shells aren't projected on, so their neighbours' counts and shares take in part of that weight.", "The empty d shell of Cs isn't projected on, so the other atoms' shares take in part of that weight.", "These states are calculated without spin–orbit coupling, which would split Cs 5p, Pb 6p and Rb 4p.", "The remaining notes are on the crystal's structure and ground state.", "Without spin–orbit coupling, the gap in r²SCAN+rVV10 of a halide of Tl or Pb is typically about 10% too narrow.", "With spin–orbit coupling a gap in r²SCAN+rVV10 is usually too narrow, so it needn't be nearer the real one than the gap without."], "values": {"filled_shells": {"Cs 5p": {"electrons_per_atom": 6.0, "centre_eV": -7.88, "lower_mark_eV": -8.0, "upper_mark_eV": -7.8}, "Rb 4p": {"electrons_per_atom": 6.0, "centre_eV": -10.76, "lower_mark_eV": -10.8, "upper_mark_eV": -10.7}, "Pb 6s": {"electrons_per_atom": 1.9, "centre_eV": -6.53, "lower_mark_eV": -9.4, "upper_mark_eV": -1.0}, "Pb 6p": {"electrons_per_atom": 1.3, "centre_eV": null, "lower_mark_eV": null, "upper_mark_eV": -2.5}, "Cl 3p": {"electrons_per_atom": 5.6, "centre_eV": -2.6, "lower_mark_eV": -4.1, "upper_mark_eV": -1.8}}, "shares_within_0.3_eV_of_the_valence_band_top_percent": {"Cl 3p": 64, "Pb 6s": 30, "Pb 6p": 4, "the rest": 2}, "shares_within_0.3_eV_of_the_conduction_band_bottom_percent": {"Pb 6p": 81, "Cl 3p": 4, "the rest": 15}, "shares_of_the_highest_filled_state_percent": {"Cl 3p": 65, "Pb 6s": 32, "Pb 6p": 2, "the rest": 1}, "shares_of_the_lowest_empty_state_percent": {"Pb 6p": 82, "Cl 3p": 2, "the rest": 17}}, "structure": {"cell": {"a": 5.593, "c": 28.097}, "sites": [["Cs", "4e", 0, 0, 0.1791], ["Rb", "2a", 0, 0, 0], ["Pb", "4e", 0, 0, 0.3994], ["Cl", "2b", 0, 0, 0.5], ["Cl", "4e", 0, 0, 0.2988], ["Cl", "8g", 0, 0.5, 0.0926]], "relaxed_in": "r²SCAN+rVV10", "starting_structure": "a calculated one from the Alexandria database"}, "ground_state": {"method": "r²SCAN+rVV10", "program": "our DFT code", "energy_above_hull_meV_per_atom": 49, "magnetic_order": "none"}, "notes_on_the_results": {"notes": ["Part of Pb 6p lies far down, among the s bands, which pull its lower mark down to −15.1 eV, and can pull its centre too, which comes out at −5.75 eV, so neither is given as a value.", "The highest energy at which Cs 5p holds most of the states is −7.78 eV, with no empty range between that and the next filled states. The highest energy at which Rb 4p holds most of the states is −10.73 eV, and the next band begins 2.05 eV above that."]}, "run_times": {"this_property": ["Our DFT code, r²SCAN+rVV10 single point with density of states (12 atoms, 5×5×5 k-mesh, 10×10×10 k-mesh for the density of states): 44 s on 16 vCPUs (Intel Xeon)."]}}